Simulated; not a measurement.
{"material": "ZrSi₂ on GaAs(110)", "family": "semiconductors under one contact", "design": {"semiconductor": "GaAs", "face": "(110)", "contact": "ZrSi2"}, "name": "ZrSi₂ on GaAs(110)", "semiconductor": "GaAs", "semiconductor_face": "(110)", "contact": "ZrSi2", "contact_structure": "C49", "contact_space_group": "Cmcm", "spin": "none, so any magnetic order is left out", "terminating_element": null, "segregated_element": null, "method": "Periodic cells of alternating semiconductor and contact, each with two interfaces and its own orientation of the contact, which takes the strain. The learned potential PET-MAD chose each cell's endings and arrangement. Our DFT code then relaxed all but the semiconductor's middle in r²SCAN (PAW, 480 eV). A barrier joins r²SCAN's Fermi level to the bulk's HSE06 band edges through the electrostatic potential in that middle, with spin–orbit coupling in the valence edge. It and the interface energy are means of the cell's two interfaces. The interface energy is against the bulk semiconductor and the strained contact, whose strain energy is the learned potential's, at the chemical potentials given, which are in the middle of any range that is left free, and against the pure element for any added atoms. That with no reservoir has each cell at the potentials that favour it least, of those that the two crystals allow. A relaxation has settled once its forces are under 0.12 eV/Å and the next step promises under 0.03 eV, or once they are under 0.35 eV/Å and two steps have gained under 0.03 eV.", "check_against_measurements": {"summary": "The calculated electron barriers were compared with 84 published values, for cleanly laid metals and a few silicides on 16 semiconductors, and their difference between two semiconductors under one contact was 0.42 eV off (root mean square), or 0.38 eV without two partly finished cases. Diamond, SiC, GaN and ZnO were then set aside, as their barriers had been 0.6 to 1.2 eV off in separate checks of changing the contact, and on the other eleven it was 0.30 eV off, against 0.58 eV for predicting none, with barriers that were 0.16 eV too low on average, and nearly 0.4 eV on ZnS, ZnTe and CdTe. The difference between two contacts on one III–V crystal was worse than predicting none, and so was that between two nitrides or other such compounds on Si or Ge. On Ge, counting a later comparison, six of the seven contacts that were calculated under 0.35 eV measure 0.49 to 0.60. The ordered alloys, InAs, GaSb, AlSb, AlP, BP, BAs, BeTe, CdSe, the polar faces of CdS, compound contacts on any of these but Si and Ge, hole barriers, interface energies and the effect of changing the face are unchecked.", "properties": {"electron barrier": {"bar": "missed, with an error in a change of 0.42 eV, against a bar of 0.40 and 1.50 for predicting no change, once two partly finished cases are counted", "least_change_taken_as_resolved": "0.45 eV"}}, "failed": {"a barrier's change between two contacts on one III–V crystal": "an error in a change of 0.22 eV, against a bar of 0.40 and 0.17 for predicting no change", "a barrier's change between two nitrides or other such compounds on Si or Ge": "an error in a change of 0.36 eV, against a bar of 0.40 and 0.26 for predicting no change"}}, "notes": ["arsenic's chemical potential is against its layers as r²SCAN relaxed them, which lie much further apart than in grey arsenic", "every interface is clean and at 0 K; the search lets the outer 3 to 4 Å of each crystal mix, which for a reactive metal can take up most or all of the contact, as that may be only 11 Å thick", "the search is short and can miss the lowest arrangement, and the barriers have no image lowering or band bending", "the k-mesh is shifted to leave out the zone's centre, so states at a band's very edge aren't sampled; a negative barrier means that the Fermi level lies in the band, and its size is rough", "VASP supplied the band edges' small steps from the k-mesh to the true extrema, and the spin–orbit shift"], "caution": "Some of these results are doubtful; see the notes after them.", "electron_barrier_eV": 0.65, "hole_barrier_eV": 0.58, "hse06_band_gap_eV": 1.23, "interface_energy_J_per_m2": 0.68, "interface_energy_with_no_reservoir_J_per_m2": 1.38, "values_are": "means over the cells", "cells_without_a_result": 0, "barrier_standard_error_eV": 0.13, "barrier_standard_error_is": "from these cells' scatter", "chemical_potentials_against_the_elements_eV": {"Ga": -0.45, "As": -0.45, "Zr": -0.99, "Si": -0.5}, "cells": [{"contact_face": "(021)", "contact_strains_percent": [2.5, -3.2], "area_angstrom2": 90.9, "formula": "As51Ga46Si47Zr30", "electron_barrier_eV": 0.51, "hole_barrier_eV": 0.71, "interface_energy_J_per_m2": 0.56, "k_mesh": [4, 4, 1], "largest_force_eV_per_angstrom": 0.105, "relaxation_settled": true, "thickest_mixed_layer_angstrom": 1.0, "contact_atoms": 77, "contact_atoms_over_3.6_angstrom_from_the_semiconductors": 46, "structure_from_the_learned_potential": {"lattice_angstrom": [[8.019, 5.671, 0.0], [-8.019, 5.671, 0.0], [2.42, 0.065, 38.708]], "species": ["Zr", "Zr", "Zr", "Si", "Si", "Si", "Si", "Si", "Si", "Si", "Si", "Si", "Si", "Ga", "Si", "Zr", "Zr", "Zr", "Zr", "Zr", "Zr", "As", "As", "As", "Ga", "As", "As", "Ga", "As", "Ga", "As", "Ga", "Ga", "Ga", "Ga", "Ga", "Ga", "As", "As", "As", "As", "Ga", "As", "Ga", "As", "Ga", "As", "Ga", "As", "Ga", "As", "Ga", "As", "Ga", "As", "Ga", "As", "Ga", "As", "Ga", "As", "Ga", "As", "Ga", "As", "Ga", "As", "Ga", "As", "Ga", "As", "Ga", "As", "Ga", "As", "Ga", "As", "Ga", "As", "Ga", "As", "Ga", "As", "Ga", "As", "Ga", "As", "Ga", "As", "Ga", "As", "Ga", "As", "Ga", "As", "Ga", "As", "As", "As", "As", "As", "Ga", "Ga", "Ga", "Ga", "Ga", "Ga", "Ga", "Ga", "As", "As", "As", "As", "As", "As", "As", "As", "Zr", "Zr", "Zr", "Zr", "Zr", "Zr", "Si", "Si", "Si", "Si", "Si", "Si", "Si", "Si", "Si", "Si", "Si", "Si", "Zr", "Zr", "Zr", "Zr", "Zr", "Zr", "Si", "Si", "Si", "Si", "Si", "Si", "Si", "Si", "Si", "Si", "Si", "Si", "Zr", "Zr", "Zr", "Zr", "Zr", "Zr", "Si", "Si", "Si", "Si", "Si", "Si", "Si", "Si", "Si", "Si", "Si", "Si", "Zr", "Zr", "Zr"], "cartesian_positions_angstrom": [[4.132, 5.175, -15.936], [-3.885, 3.223, -15.926], [-3.906, 7.088, -15.92], [-1.231, 7.064, -15.293], [-1.202, 3.326, -15.271], [6.797, 5.092, -15.235], [-5.924, 5.171, -14.844], [2.101, 7.015, -14.852], [2.067, 3.272, -14.825], [-3.688, 5.144, -14.012], [4.239, 3.327, -13.884], [4.213, 7.038, -13.8], [-0.453, 5.156, -13.676], [-0.39, 1.325, -13.691], [-0.482, 8.922, -13.654], [2.233, 8.873, -12.933], [2.293, 5.191, -12.906], [-5.67, 7.076, -12.777], [-2.306, 7.058, -12.706], [-2.219, 3.206, -12.686], [5.754, 5.201, -12.633], [0.419, 10.678, -12.071], [0.329, 3.699, -11.855], [-4.076, 4.816, -11.651], [4.017, 3.286, -11.404], [1.994, 7.174, -10.416], [5.929, 7.185, -10.287], [3.956, 5.645, -10.147], [-1.905, 7.132, -9.987], [0.094, 5.593, -10.079], [-5.992, 7.228, -9.934], [-0.048, 11.529, -9.824], [-3.976, 5.937, -9.495], [1.977, 8.409, -8.137], [-1.995, 2.779, -8.074], [-1.981, 8.551, -7.994], [2.012, 2.934, -7.943], [4.023, 4.31, -8.047], [-0.01, 4.263, -8.02], [0.02, 9.921, -8.011], [-4.021, 4.135, -7.932], [-4.01, 5.671, -6.015], [2.005, 7.088, -6.015], [0.0, 0.0, -6.015], [-2.005, 7.088, -6.015], [0.0, 5.671, -6.015], [-2.005, 1.418, -6.015], [4.01, 5.671, -6.015], [2.005, 1.418, -6.015], [-2.005, 8.506, -4.01], [-4.01, 4.253, -4.01], [2.005, 2.835, -4.01], [0.0, 9.924, -4.01], [2.005, 8.506, -4.01], [0.0, 4.253, -4.01], [-2.005, 2.835, -4.01], [4.01, 4.253, -4.01], [-8.019, 5.671, -2.005], [-2.005, 7.088, -2.005], [4.01, 5.671, -2.005], [2.005, 1.418, -2.005], [-4.01, 5.671, -2.005], [2.005, 7.088, -2.005], [0.0, 5.671, -2.005], [6.015, 7.088, -2.005], [2.005, 2.835, 0.0], [0.0, 9.924, 0.0], [-2.005, 2.835, 0.0], [4.01, 4.253, 0.0], [-2.005, 8.506, 0.0], [-4.01, 4.253, 0.0], [2.005, 8.506, 0.0], [0.0, 4.253, 0.0], [4.01, 5.671, 2.005], [-6.015, 7.088, 2.005], [0.0, 5.671, 2.005], [-2.005, 1.418, 2.005], [0.0, 0.0, 2.005], [-2.005, 7.088, 2.005], [-4.01, 5.671, 2.005], [2.005, 7.088, 2.005], [-2.005, 2.835, 4.01], [4.01, 4.253, 4.01], [2.005, 8.506, 4.01], [0.0, 4.253, 4.01], [2.005, 2.835, 4.01], [0.0, 9.924, 4.01], [-2.005, 8.506, 4.01], [-4.01, 4.253, 4.01], [0.0, 5.671, 6.015], [-2.005, 1.418, 6.015], [-4.01, 5.671, 6.015], [2.005, 7.088, 6.015], [4.01, 5.671, 6.015], [-6.015, 7.088, 6.015], [0.0, 0.0, 6.015], [-2.005, 7.088, 6.015], [0.016, 9.84, 7.955], [4.004, 4.246, 7.991], [-4.015, 4.241, 8.01], [-0.017, 4.284, 8.034], [2.0, 2.906, 7.96], [-2.04, 2.846, 8.02], [-2.009, 8.478, 8.055], [2.03, 8.432, 8.125], [-0.022, 0.304, 9.535], [-3.959, 5.837, 9.82], [0.065, 5.781, 9.982], [3.937, 5.582, 10.025], [-5.97, 7.208, 9.948], [5.878, 7.102, 10.005], [-1.928, 7.201, 10.266], [2.057, 7.187, 10.414], [0.046, 3.533, 11.589], [0.069, 10.492, 11.658], [3.719, 3.754, 11.841], [-4.43, 5.118, 12.124], [-1.764, 5.307, 12.7], [-1.794, 8.861, 12.705], [-1.679, 1.491, 12.723], [1.722, 1.523, 12.798], [1.758, 5.251, 12.92], [1.798, 8.932, 12.95], [4.497, 5.203, 13.666], [-3.522, 3.32, 13.669], [-3.628, 7.05, 13.735], [-0.153, 7.089, 13.811], [-0.309, 3.411, 13.987], [-0.341, 10.87, 13.993], [1.916, 3.361, 14.852], [-6.138, 5.223, 14.868], [1.932, 7.087, 14.877], [-2.811, 5.216, 15.243], [-2.817, 9.017, 15.254], [5.25, 7.129, 15.303], [-0.126, 8.955, 15.93], [-0.098, 1.453, 15.932], [-0.126, 5.262, 15.95], [-4.696, 7.108, 16.234], [3.356, 9.002, 16.21], [3.362, 5.224, 16.219], [-2.001, 7.104, 16.933], [-1.968, 3.328, 16.917], [6.052, 5.216, 16.897], [1.341, 7.113, 17.244], [1.328, 3.356, 17.228], [-6.702, 5.199, 17.229], [3.517, 7.116, 18.19], [3.506, 3.339, 18.19], [-4.517, 5.216, 18.191], [-1.194, 1.45, 18.532], [-1.206, 8.993, 18.531], [-1.209, 5.239, 18.545], [1.482, 1.439, 19.201], [1.475, 8.999, 19.222], [1.469, 5.229, 19.227], [-3.077, 7.114, 19.516], [-3.06, 3.334, 19.495], [4.961, 5.223, 19.484], [-0.398, 7.118, 20.183], [-0.381, 3.317, 20.189], [-0.381, 10.9, 20.18], [2.921, 7.114, 20.52], [2.909, 3.34, 20.522], [-5.103, 5.21, 20.533], [5.096, 7.106, 21.475], [-2.941, 9.027, 21.495], [-2.92, 5.213, 21.501], [0.411, 1.432, 21.798], [0.391, 9.013, 21.811], [0.381, 5.227, 21.822], [-4.922, 7.113, 22.462], [3.091, 8.986, 22.506], [3.08, 5.231, 22.486]]}, "structure_relaxed_in_r2scan": {"lattice_angstrom": [[8.019, 5.671, 0.0], [-8.019, 5.671, 0.0], [2.418, 0.032, 38.699]], "species": ["Zr", "Zr", "Zr", "Si", "Si", "Si", "Si", "Si", "Si", "Si", "Si", "Si", "Si", "Ga", "Si", "Zr", "Zr", "Zr", "Zr", "Zr", "Zr", "As", "As", "As", "Ga", "As", "As", "Ga", "As", "Ga", "As", "Ga", "Ga", "Ga", "Ga", "Ga", "Ga", "As", "As", "As", "As", "Ga", "As", "Ga", "As", "Ga", "As", "Ga", "As", "Ga", "As", "Ga", "As", "Ga", "As", "Ga", "As", "Ga", "As", "Ga", "As", "Ga", "As", "Ga", "As", "Ga", "As", "Ga", "As", "Ga", "As", "Ga", "As", "Ga", "As", "Ga", "As", "Ga", "As", "Ga", "As", "Ga", "As", "Ga", "As", "Ga", "As", "Ga", "As", "Ga", "As", "Ga", "As", "Ga", "As", "Ga", "As", "As", "As", "As", "As", "Ga", "Ga", "Ga", "Ga", "Ga", "Ga", "Ga", "Ga", "As", "As", "As", "As", "As", "As", "As", "As", "Zr", "Zr", "Zr", "Zr", "Zr", "Zr", "Si", "Si", "Si", "Si", "Si", "Si", "Si", "Si", "Si", "Si", "Si", "Si", "Zr", "Zr", "Zr", "Zr", "Zr", "Zr", "Si", "Si", "Si", "Si", "Si", "Si", "Si", "Si", "Si", "Si", "Si", "Si", "Zr", "Zr", "Zr", "Zr", "Zr", "Zr", "Si", "Si", "Si", "Si", "Si", "Si", "Si", "Si", "Si", "Si", "Si", "Si", "Zr", "Zr", "Zr"], "cartesian_positions_angstrom": [[4.124, 5.185, -15.916], [-3.885, 3.268, -15.906], [-3.889, 7.108, -15.921], [-1.191, 7.096, -15.283], [-1.184, 3.324, -15.23], [6.809, 5.128, -15.241], [-5.919, 5.217, -14.844], [2.118, 7.048, -14.86], [2.056, 3.285, -14.842], [-3.633, 5.188, -14.042], [4.207, 3.346, -13.882], [4.21, 7.061, -13.763], [-0.454, 5.206, -13.657], [-0.434, 1.323, -13.676], [-0.462, 8.93, -13.644], [2.239, 8.913, -12.935], [2.263, 5.21, -12.913], [-5.705, 7.116, -12.794], [-2.314, 7.117, -12.714], [-2.224, 3.272, -12.685], [5.771, 5.163, -12.672], [0.419, 10.694, -12.048], [0.32, 3.726, -11.821], [-4.084, 4.907, -11.694], [3.979, 3.348, -11.429], [1.99, 7.194, -10.409], [5.91, 7.199, -10.284], [3.944, 5.637, -10.173], [-1.861, 7.082, -9.984], [0.114, 5.592, -9.997], [-6.007, 7.211, -9.942], [-0.059, 11.542, -9.793], [-3.962, 5.96, -9.485], [1.981, 8.416, -8.148], [-2.003, 2.774, -8.082], [-1.978, 8.533, -8.014], [2.035, 2.915, -7.949], [4.033, 4.313, -8.051], [0.008, 4.222, -7.98], [0.009, 9.914, -7.994], [-4.022, 4.138, -7.924], [-4.01, 5.671, -6.015], [2.005, 7.088, -6.015], [0.0, 0.0, -6.015], [-2.005, 7.088, -6.015], [0.0, 5.671, -6.015], [-2.005, 1.418, -6.015], [4.01, 5.671, -6.015], [2.005, 1.418, -6.015], [-2.005, 8.506, -4.01], [-4.01, 4.253, -4.01], [2.005, 2.835, -4.01], [0.0, 9.924, -4.01], [2.005, 8.506, -4.01], [0.0, 4.253, -4.01], [-2.005, 2.835, -4.01], [4.01, 4.253, -4.01], [-8.019, 5.671, -2.005], [-2.005, 7.088, -2.005], [4.01, 5.671, -2.005], [2.005, 1.418, -2.005], [-4.01, 5.671, -2.005], [2.005, 7.088, -2.005], [0.0, 5.671, -2.005], [6.015, 7.088, -2.005], [2.005, 2.835, 0.0], [0.0, 9.924, 0.0], [-2.005, 2.835, 0.0], [4.01, 4.253, 0.0], [-2.005, 8.506, 0.0], [-4.01, 4.253, 0.0], [2.005, 8.506, 0.0], [0.0, 4.253, 0.0], [4.01, 5.671, 2.005], [-6.015, 7.088, 2.005], [0.0, 5.671, 2.005], [-2.005, 1.418, 2.005], [0.0, 0.0, 2.005], [-2.005, 7.088, 2.005], [-4.01, 5.671, 2.005], [2.005, 7.088, 2.005], [-2.005, 2.835, 4.01], [4.01, 4.253, 4.01], [2.005, 8.506, 4.01], [0.0, 4.253, 4.01], [2.005, 2.835, 4.01], [0.0, 9.924, 4.01], [-2.005, 8.506, 4.01], [-4.01, 4.253, 4.01], [0.0, 5.671, 6.015], [-2.005, 1.418, 6.015], [-4.01, 5.671, 6.015], [2.005, 7.088, 6.015], [4.01, 5.671, 6.015], [-6.015, 7.088, 6.015], [0.0, 0.0, 6.015], [-2.005, 7.088, 6.015], [0.016, 9.832, 7.929], [4.007, 4.235, 7.978], [-4.013, 4.25, 8.006], [-0.025, 4.295, 8.039], [1.99, 2.913, 7.957], [-2.044, 2.843, 8.032], [-1.999, 8.466, 8.068], [2.027, 8.434, 8.133], [-0.029, 0.297, 9.517], [-3.95, 5.871, 9.81], [0.069, 5.779, 10.024], [3.9, 5.597, 10.0], [-5.986, 7.21, 9.932], [5.867, 7.067, 9.99], [-1.923, 7.233, 10.279], [2.039, 7.229, 10.39], [0.055, 3.498, 11.57], [0.081, 10.592, 11.709], [3.711, 3.75, 11.805], [-4.418, 5.121, 12.106], [-1.759, 5.236, 12.752], [-1.784, 8.924, 12.736], [-1.684, 1.493, 12.739], [1.748, 1.512, 12.81], [1.754, 5.208, 12.942], [1.794, 8.952, 12.967], [4.483, 5.228, 13.659], [-3.546, 3.283, 13.652], [-3.58, 7.043, 13.705], [-0.146, 7.09, 13.771], [-0.293, 3.362, 13.997], [-0.389, 10.895, 14.059], [1.932, 3.33, 14.861], [-6.143, 5.239, 14.88], [1.926, 7.093, 14.88], [-2.817, 5.218, 15.255], [-2.826, 9.006, 15.246], [5.213, 7.13, 15.286], [-0.117, 8.968, 15.922], [-0.108, 1.445, 15.974], [-0.113, 5.237, 15.932], [-4.692, 7.105, 16.223], [3.34, 9.004, 16.226], [3.35, 5.219, 16.235], [-1.987, 7.096, 16.907], [-1.979, 3.327, 16.918], [6.047, 5.2, 16.895], [1.352, 7.105, 17.241], [1.333, 3.336, 17.244], [-6.702, 5.212, 17.251], [3.52, 7.111, 18.195], [3.51, 3.329, 18.187], [-4.514, 5.222, 18.188], [-1.207, 1.446, 18.544], [-1.21, 8.996, 18.521], [-1.21, 5.223, 18.534], [1.476, 1.437, 19.222], [1.481, 8.997, 19.218], [1.476, 5.22, 19.222], [-3.066, 7.11, 19.501], [-3.068, 3.332, 19.506], [4.953, 5.216, 19.488], [-0.38, 7.111, 20.188], [-0.373, 3.318, 20.202], [-0.377, 10.892, 20.193], [2.916, 7.107, 20.524], [2.918, 3.328, 20.524], [-5.093, 5.216, 20.532], [5.089, 7.1, 21.468], [-2.936, 9.012, 21.486], [-2.908, 5.222, 21.484], [0.402, 1.427, 21.835], [0.398, 9.001, 21.811], [0.391, 5.209, 21.822], [-4.911, 7.111, 22.464], [3.107, 8.996, 22.491], [3.091, 5.218, 22.475]]}}, {"contact_face": "(110)", "contact_strains_percent": [4.7, 3.1], "area_angstrom2": 90.9, "formula": "As50Ga46Si37Zr24", "electron_barrier_eV": 0.78, "hole_barrier_eV": 0.44, "interface_energy_J_per_m2": 0.79, "rough_electron_barriers_at_the_semiconductors_upper_and_lower_faces_from_the_field_in_its_middle_eV": [0.85, 0.71], "k_mesh": [4, 2, 1], "largest_force_eV_per_angstrom": 0.062, "relaxation_settled": true, "thickest_mixed_layer_angstrom": 0.1, "contact_atoms": 61, "contact_atoms_over_3.6_angstrom_from_the_semiconductors": 31, "structure_from_the_learned_potential": {"lattice_angstrom": [[8.019, 0.0, 0.0], [0.0, 11.341, 0.0], [-2.082, 0.605, 36.051]], "species": ["Si", "Si", "Si", "Si", "Si", "Si", "Si", "Si", "Si", "Si", "Si", "Si", "Zr", "Zr", "Zr", "Zr", "Zr", "Zr", "As", "Ga", "As", "As", "As", "As", "Ga", "Ga", "As", "As", "Ga", "Ga", "Ga", "Ga", "Ga", "Ga", "As", "As", "As", "As", "Ga", "As", "Ga", "As", "Ga", "As", "Ga", "As", "Ga", "As", "Ga", "As", "Ga", "As", "Ga", "As", "Ga", "As", "Ga", "As", "Ga", "As", "Ga", "As", "Ga", "As", "Ga", "As", "Ga", "As", "Ga", "As", "Ga", "As", "Ga", "As", "Ga", "As", "Ga", "As", "Ga", "As", "Ga", "As", "Ga", "As", "Ga", "As", "Ga", "As", "Ga", "As", "Ga", "As", "Ga", "As", "As", "As", "As", "As", "Ga", "Ga", "Ga", "Ga", "Ga", "Ga", "Ga", "As", "Ga", "As", "As", "As", "As", "As", "Si", "As", "Ga", "Zr", "Zr", "Zr", "Zr", "Zr", "Zr", "Si", "Si", "Si", "Si", "Si", "Si", "Si", "Si", "Si", "Si", "Si", "Si", "Zr", "Zr", "Zr", "Zr", "Zr", "Zr", "Si", "Si", "Si", "Si", "Si", "Si", "Si", "Si", "Si", "Si", "Si", "Si", "Zr", "Zr", "Zr", "Zr", "Zr", "Zr"], "cartesian_positions_angstrom": [[4.247, 1.318, -15.291], [4.247, 5.142, -15.274], [4.254, 8.925, -15.237], [1.219, 3.272, -14.573], [1.231, 10.788, -14.518], [1.285, 7.035, -14.492], [7.802, 5.164, -14.235], [7.739, 1.356, -14.148], [7.786, 8.897, -14.13], [4.69, 10.86, -13.588], [4.682, 6.997, -13.547], [4.655, 3.221, -13.556], [2.464, 1.417, -13.034], [2.56, 5.128, -12.991], [2.59, 8.879, -12.909], [7.299, 10.804, -12.294], [7.38, 3.341, -12.306], [7.309, 6.929, -12.255], [5.184, 5.033, -11.944], [5.013, 1.343, -11.808], [5.222, 8.946, -11.635], [1.747, 10.841, -11.201], [1.884, 3.231, -11.099], [1.934, 7.2, -10.507], [4.071, 10.876, -10.298], [0.32, 5.181, -10.305], [6.74, 1.801, -10.159], [5.918, 7.232, -9.896], [3.915, 5.739, -9.916], [0.723, 0.583, -9.29], [1.821, 2.678, -8.183], [1.984, 8.436, -8.116], [6.0, 2.893, -8.018], [6.018, 8.622, -7.925], [3.973, 9.929, -8.027], [3.881, 4.163, -8.049], [8.012, 4.314, -8.016], [0.046, 9.941, -7.991], [0.0, 0.0, -6.015], [6.015, 7.088, -6.015], [0.0, 5.671, -6.015], [6.015, 1.418, -6.015], [4.01, 0.0, -6.015], [2.005, 7.088, -6.015], [4.01, 5.671, -6.015], [2.005, 1.418, -6.015], [2.005, 2.835, -4.01], [0.0, 9.924, -4.01], [2.005, 8.506, -4.01], [0.0, 4.253, -4.01], [6.015, 2.835, -4.01], [4.01, 9.924, -4.01], [6.015, 8.506, -4.01], [4.01, 4.253, -4.01], [4.01, 5.671, -2.005], [2.005, 1.418, -2.005], [4.01, 11.341, -2.005], [2.005, 7.088, -2.005], [8.019, 5.671, -2.005], [6.015, 1.418, -2.005], [8.019, 11.341, -2.005], [6.015, 7.088, -2.005], [6.015, 8.506, 0.0], [4.01, 4.253, 0.0], [6.015, 2.835, 0.0], [4.01, 9.924, 0.0], [2.005, 8.506, 0.0], [0.0, 4.253, 0.0], [2.005, 2.835, 0.0], [0.0, 9.924, 0.0], [0.0, 0.0, 2.005], [6.015, 7.088, 2.005], [0.0, 5.671, 2.005], [6.015, 1.418, 2.005], [4.01, 0.0, 2.005], [2.005, 7.088, 2.005], [4.01, 5.671, 2.005], [2.005, 1.418, 2.005], [2.005, 2.835, 4.01], [0.0, 9.924, 4.01], [2.005, 8.506, 4.01], [0.0, 4.253, 4.01], [6.015, 2.835, 4.01], [4.01, 9.924, 4.01], [6.015, 8.506, 4.01], [4.01, 4.253, 4.01], [4.01, 5.671, 6.015], [2.005, 1.418, 6.015], [4.01, 0.0, 6.015], [2.005, 7.088, 6.015], [0.0, 5.671, 6.015], [6.015, 1.418, 6.015], [0.0, 0.0, 6.015], [6.015, 7.088, 6.015], [3.976, 9.856, 7.96], [4.008, 4.311, 7.968], [0.042, 9.875, 8.026], [7.998, 4.243, 8.012], [5.981, 2.861, 8.004], [6.023, 8.51, 8.043], [2.018, 2.855, 8.048], [1.99, 8.395, 8.144], [3.909, 11.426, 9.803], [0.111, 11.554, 9.77], [3.987, 5.797, 9.914], [6.01, 1.415, 9.962], [8.032, 5.46, 10.129], [2.045, 1.634, 10.174], [6.049, 7.251, 10.249], [1.907, 7.058, 10.335], [4.259, 3.852, 11.358], [3.394, 9.692, 11.493], [7.972, 3.938, 12.127], [7.866, 11.252, 12.224], [7.865, 7.627, 12.565], [5.85, 5.646, 12.584], [5.762, 9.493, 12.616], [5.879, 2.077, 12.623], [2.566, 7.736, 13.24], [2.535, 3.752, 13.335], [2.535, 11.428, 13.352], [0.407, 1.973, 13.797], [0.465, 5.585, 13.805], [0.512, 9.592, 13.918], [5.339, 7.614, 14.45], [5.356, 11.41, 14.503], [5.394, 3.873, 14.59], [3.818, 5.741, 14.769], [3.908, 1.967, 14.823], [3.857, 9.528, 14.861], [0.889, 7.614, 15.576], [0.867, 11.436, 15.617], [0.869, 3.841, 15.629], [6.727, 1.943, 16.072], [6.717, 5.774, 16.067], [6.71, 9.502, 16.054], [3.46, 3.861, 16.814], [3.466, 7.617, 16.804], [3.467, 11.418, 16.823], [1.314, 1.958, 17.329], [1.309, 5.743, 17.295], [1.303, 9.512, 17.295], [6.279, 3.859, 18.011], [6.269, 7.638, 18.021], [6.279, 11.398, 18.016], [4.788, 1.962, 18.354], [4.78, 5.745, 18.356], [4.777, 9.517, 18.358], [1.729, 3.864, 19.054], [1.742, 7.636, 19.072], [1.727, 11.401, 19.07], [7.583, 1.957, 19.55], [7.603, 5.766, 19.54], [7.599, 9.512, 19.567], [4.34, 3.848, 20.304], [4.349, 7.646, 20.329], [4.362, 11.397, 20.304]]}, "structure_relaxed_in_r2scan": {"lattice_angstrom": [[8.019, 0.0, 0.0], [0.0, 11.341, 0.0], [-1.956, 0.689, 36.175]], "species": ["Si", "Si", "Si", "Si", "Si", "Si", "Si", "Si", "Si", "Si", "Si", "Si", "Zr", "Zr", "Zr", "Zr", "Zr", "Zr", "As", "Ga", "As", "As", "As", "As", "Ga", "Ga", "As", "As", "Ga", "Ga", "Ga", "Ga", "Ga", "Ga", "As", "As", "As", "As", "Ga", "As", "Ga", "As", "Ga", "As", "Ga", "As", "Ga", "As", "Ga", "As", "Ga", "As", "Ga", "As", "Ga", "As", "Ga", "As", "Ga", "As", "Ga", "As", "Ga", "As", "Ga", "As", "Ga", "As", "Ga", "As", "Ga", "As", "Ga", "As", "Ga", "As", "Ga", "As", "Ga", "As", "Ga", "As", "Ga", "As", "Ga", "As", "Ga", "As", "Ga", "As", "Ga", "As", "Ga", "As", "As", "As", "As", "As", "Ga", "Ga", "Ga", "Ga", "Ga", "Ga", "Ga", "As", "Ga", "As", "As", "As", "As", "As", "Si", "As", "Ga", "Zr", "Zr", "Zr", "Zr", "Zr", "Zr", "Si", "Si", "Si", "Si", "Si", "Si", "Si", "Si", "Si", "Si", "Si", "Si", "Zr", "Zr", "Zr", "Zr", "Zr", "Zr", "Si", "Si", "Si", "Si", "Si", "Si", "Si", "Si", "Si", "Si", "Si", "Si", "Zr", "Zr", "Zr", "Zr", "Zr", "Zr"], "cartesian_positions_angstrom": [[4.188, 1.298, -15.297], [4.194, 5.094, -15.29], [4.215, 8.89, -15.238], [1.154, 3.221, -14.613], [1.165, 10.758, -14.567], [1.198, 7.002, -14.499], [7.741, 5.114, -14.262], [7.704, 1.331, -14.199], [7.744, 8.868, -14.166], [4.624, 10.818, -13.608], [4.626, 6.952, -13.554], [4.597, 3.175, -13.567], [2.412, 1.37, -13.082], [2.492, 5.063, -13.061], [2.547, 8.872, -12.955], [7.284, 10.798, -12.342], [7.321, 3.294, -12.3], [7.206, 6.862, -12.293], [5.109, 4.982, -11.934], [4.946, 1.292, -11.798], [5.183, 9.014, -11.606], [1.697, 10.779, -11.195], [1.876, 3.221, -11.123], [1.92, 7.192, -10.452], [3.98, 10.943, -10.218], [0.34, 5.172, -10.321], [6.71, 1.707, -10.164], [5.899, 7.262, -9.909], [3.905, 5.769, -9.898], [0.728, 0.594, -9.311], [1.819, 2.645, -8.197], [1.962, 8.421, -8.123], [6.003, 2.899, -8.028], [6.034, 8.625, -7.922], [3.962, 9.902, -7.997], [3.872, 4.155, -8.05], [8.015, 4.307, -8.026], [0.046, 9.954, -7.988], [0.0, 0.0, -6.015], [6.015, 7.088, -6.015], [0.0, 5.671, -6.015], [6.015, 1.418, -6.015], [4.01, 0.0, -6.015], [2.005, 7.088, -6.015], [4.01, 5.671, -6.015], [2.005, 1.418, -6.015], [2.005, 2.835, -4.01], [0.0, 9.924, -4.01], [2.005, 8.506, -4.01], [0.0, 4.253, -4.01], [6.015, 2.835, -4.01], [4.01, 9.924, -4.01], [6.015, 8.506, -4.01], [4.01, 4.253, -4.01], [4.01, 5.671, -2.005], [2.005, 1.418, -2.005], [4.01, 11.341, -2.005], [2.005, 7.088, -2.005], [8.019, 5.671, -2.005], [6.015, 1.418, -2.005], [8.019, 11.341, -2.005], [6.015, 7.088, -2.005], [6.015, 8.506, 0.0], [4.01, 4.253, 0.0], [6.015, 2.835, 0.0], [4.01, 9.924, 0.0], [2.005, 8.506, 0.0], [0.0, 4.253, 0.0], [2.005, 2.835, 0.0], [0.0, 9.924, 0.0], [0.0, 0.0, 2.005], [6.015, 7.088, 2.005], [0.0, 5.671, 2.005], [6.015, 1.418, 2.005], [4.01, 0.0, 2.005], [2.005, 7.088, 2.005], [4.01, 5.671, 2.005], [2.005, 1.418, 2.005], [2.005, 2.835, 4.01], [0.0, 9.924, 4.01], [2.005, 8.506, 4.01], [0.0, 4.253, 4.01], [6.015, 2.835, 4.01], [4.01, 9.924, 4.01], [6.015, 8.506, 4.01], [4.01, 4.253, 4.01], [4.01, 5.671, 6.015], [2.005, 1.418, 6.015], [4.01, 0.0, 6.015], [2.005, 7.088, 6.015], [0.0, 5.671, 6.015], [6.015, 1.418, 6.015], [0.0, 0.0, 6.015], [6.015, 7.088, 6.015], [3.98, 9.844, 7.946], [3.983, 4.293, 7.938], [0.021, 9.871, 8.026], [7.98, 4.245, 8.03], [5.962, 2.849, 8.026], [6.018, 8.492, 8.049], [2.0, 2.847, 8.047], [1.978, 8.401, 8.143], [3.88, 11.413, 9.785], [0.094, 11.57, 9.758], [3.988, 5.753, 9.906], [5.978, 1.409, 9.994], [8.013, 5.466, 10.162], [2.042, 1.622, 10.15], [6.012, 7.211, 10.259], [1.906, 7.056, 10.335], [4.246, 3.929, 11.45], [3.507, 9.742, 11.568], [8.107, 3.973, 12.236], [7.97, 11.283, 12.271], [8.053, 7.701, 12.369], [5.957, 5.658, 12.677], [5.875, 9.525, 12.714], [5.956, 2.139, 12.684], [2.673, 7.764, 13.36], [2.641, 3.863, 13.527], [2.603, 11.424, 13.456], [0.473, 2.03, 13.846], [0.524, 5.71, 13.882], [0.567, 9.597, 13.976], [5.45, 7.656, 14.538], [5.447, 11.462, 14.578], [5.484, 3.909, 14.68], [3.976, 5.794, 14.895], [4.009, 2.008, 14.903], [4.001, 9.566, 14.953], [0.97, 7.668, 15.656], [0.932, 11.45, 15.673], [0.895, 3.919, 15.705], [6.785, 2.002, 16.152], [6.783, 5.809, 16.169], [6.791, 9.56, 16.152], [3.518, 3.905, 16.888], [3.549, 7.674, 16.904], [3.536, 11.454, 16.897], [1.37, 2.007, 17.395], [1.368, 5.79, 17.389], [1.374, 9.562, 17.395], [6.323, 3.906, 18.107], [6.326, 7.682, 18.121], [6.34, 11.445, 18.107], [4.868, 2.002, 18.436], [4.852, 5.793, 18.446], [4.869, 9.57, 18.456], [1.797, 3.911, 19.148], [1.821, 7.674, 19.168], [1.812, 11.448, 19.156], [7.655, 2.002, 19.64], [7.674, 5.81, 19.634], [7.691, 9.561, 19.683], [4.412, 3.894, 20.398], [4.425, 7.679, 20.432], [4.427, 11.454, 20.408]]}}], "notes_on_the_results": {"notes": ["in cells 1 and 2 the two interfaces together are rich in the semiconductor's anions, as the search could choose among a face's endings and add atoms; a real contact with fewer to draw on could have another barrier", "the search could add or remove atoms at the chemical potentials given, as if from a reservoir, and the interface energy includes what that gained; had the two crystals been their only source, with pure elements left over, the same cells would give 1.38 J/m², or less if those elements reacted in turn", "the calculated gap is 0.2 to 0.4 eV narrower than the measured one"]}, "run_times": ["structure search with the learned potential PET-MAD, 2 runs (157 to 174 atoms): 1,038 to 1,104 s each on 16 vCPUs (AMD EPYC).", "r²SCAN relaxation in our DFT code, 2 runs (157 to 174 atoms): 219 to 385 s each on 16 vCPUs (AMD EPYC).", "r²SCAN single point in our DFT code (174 atoms): 534 s on 60 vCPUs (AMD EPYC).", "r²SCAN single point in our DFT code (157 atoms): 124 s on 16 vCPUs (AMD EPYC)."]}